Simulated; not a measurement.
{"formula": "MgCuP", "space_group": "Pnma", "property": "point defect", "of": {"defect": "Ni on Mg's site"}, "method": {"name": "r²SCAN supercell at one k-point, searched from several starting structures in PBEsol, corrected for its size, and set against HSE06's band edges", "program": "VASP 6.6.1, with our DFT code for the band edges and the permittivity, and pydefect 0.10.1 for the correction", "known_error": "Twenty-nine levels of Ti to Cu, nearly all in tetrahedral semiconductors, were 0.2 eV from measured ones on average, but both in gaps of over 3.5 eV were 0.8 too high; formation energies were 0.5 eV off for Schottky and Frenkel pairs, nearly all in halides, and a like calculation of neutral oxygen vacancies was 0.8 eV off."}, "notes": ["Charges from +2 to −2 were calculated, in a supercell of 48 atoms whose images lie 9.6 Å apart. There, at one mean-value k-point, away from Γ, VASP relaxed 23 defect structures with PBEsol, and then, with r²SCAN, the best at each charge that the defect held. A relaxation stops, often at its first step in the second functional, once it is predicted to gain under 4 meV more in the first or 8 meV in the second, and that gain is counted. One that runs out of steps may have up to 50 meV left. The size correction (after Kumagai and Oba) uses a static permittivity of 20 to 23 by axis.", "Aligned by the mean electrostatic potential, HSE06's valence-band top lies 0.41 eV below r²SCAN's, and its conduction-band bottom 0.12 eV below r²SCAN's, whose gap is 0.21 eV with the supercell's settings. Unless it is said below, a deep level stays put while those edges move, so its depth changes by that edge's shift.", "Where Ni has a partly filled d or f shell, its levels are less sure, since r²SCAN misplaces such a shell.", "An electron that might trap itself beside it wasn't sought. Only the nearest neighbours are listed, so longer bonds may be left out."], "caution": "Some of these results are doubtful; see the notes after them.", "values": {"host_band_gap_eV": 0.49, "stable_charges": [0, -1], "further_charges_may_be_stable": true, "transition_levels": [{"charges": "0/-1", "above_valence_band_eV": null, "below_conduction_band_eV": null}], "formation_energy_with_fermi_level_at_valence_band_top_eV": {"0": 1.35, "-1": 1.49, "-2": 2.0}, "formation_energy_with_fermi_level_in_mid_gap_eV": 1.24, "growth_for_these_energies": {"favours_the_defect": "most", "chemical_potentials_from_elements_at_0_K_eV": {"Ni": -0.61, "Mg": -1.17}, "in_equilibrium_with": ["elemental Cu", "solid Cu₂P from Alexandria", "solid Ni₅P₄ from the Materials Project"]}, "unpaired_electrons": {"0": 2, "-1": 1}}, "structure": {"cell": {"a": 6.494, "b": 3.824, "c": 7.089}, "sites": [["Mg", "4c", 0.0311, 0.25, 0.1802], ["Cu", "4c", 0.1253, 0.25, 0.5615], ["P", "4c", 0.2537, 0.25, 0.8785]], "relaxed_in": "r²SCAN", "starting_structure": "a calculated one from the Materials Project"}, "ground_state": {"method": "r²SCAN", "program": "our DFT code", "energy_above_hull_meV_per_atom": 0, "magnetic_order": "none"}, "notes_on_the_results": {"notes": ["It isn't clear whether one of its orbitals shifts with a band edge from r²SCAN to HSE06, which leaves its donor level and its acceptor level unsettled.", "At a charge of 0, with two unpaired electrons and 47% of the atoms' spin on one Ni, it has 3 P at 2.29 to 2.37 Å, 3 Cu at 2.54 to 3.21 Å and 1 Mg at 2.63 Å, where Mg had 5 P at 2.58 to 2.75 Å and 6 Cu at 2.77 to 3.14 Å (of which 3 Cu are now 3.01 to 3.62 Å away and 2 P are now 3.45 to 3.51 Å away), and lies 0.9 Å off the site. At a charge of −1, with one unpaired electron and 56% of the atoms' spin on one Ni, it has 3 P at 2.29 to 2.34 Å, 1 Mg at 2.53 Å and 3 Cu at 2.55 Å, where Mg had 5 P at 2.58 to 2.75 Å and 6 Cu at 2.77 to 3.14 Å (of which 3 Cu are now 3.17 to 4.01 Å away and 2 P are now 3.48 to 3.51 Å away), and lies 1.0 Å off the site.", "These numbers aren't settled, and are only for information. With the Fermi level at the valence-band top, the formation energy came out at 1.90 eV at a charge of +1. Counted from the valence-band top, the runs put the level (0/−1) at 0.13 eV.", "With the Fermi level at the valence-band top, the formation energy is 2.83 eV at a charge of +2. By these runs that charge is never stable, and in a larger cell the defect may not keep it.", "The remaining notes are on the crystal's structure and ground state.", "In r²SCAN, a gap as narrow as this crystal's is often half the real one, or less."]}, "run_times": {"this_property": ["Our DFT code, r²SCAN single point (12 atoms, 54 k-points): 8 s on 4 vCPUs (AMD EPYC).", "Our DFT code, HSE06 single point with band energies (12 atoms, 108 k-points, bands at 3 k-points): 89 s on 16 vCPUs (AMD EPYC).", "Our DFT code, r²SCAN single point with band energies (12 atoms, 108 k-points, bands at 4 k-points): 9 s on 4 vCPUs (AMD EPYC).", "Our DFT code, r²SCAN DFPT Γ-point phonons, permittivity and Born charges with their ground state (12 atoms, 128 k-points, 432-point k-mesh for the density and further k-points of its own for the field's response): 1.9 min on 16 vCPUs (AMD EPYC).", "pydefect, finite-size charge corrections, 27 runs: 2 to 3 s each on 4 vCPUs, summing to 71 s.", "Its runs, timed or not, include those on the perfect crystal, and any on an element, but not those behind its hull of competing phases."]}}